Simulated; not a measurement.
{"formula": "GeTe2F12", "space_group": "Pnnm", "property": "lattice thermal conductivity", "of": {"temperature_K": 600}, "method": {"name": "the phonons' Boltzmann equation with three-phonon, four-phonon and isotope scattering, and wave-like tunnelling between branches, on forces from r²SCAN+rVV10", "program": "The DFT code, phono3py 4.13 and FourPhonon 1.3, with our own scripts for the force constants", "known_error": "In our tests near 300 K, some in PBEsol, crystals that were too anharmonic for this method or had imaginary modes came out at 0.3 to 4 times the measured value."}, "notes": ["The crystal is taken as perfectly ordered, and any mixing of its elements on one kind of site, as in a solid solution, would usually lower the conductivity, and greatly if their masses differ widely.", "An element's sites are numbered in the order in which the structure lists them.", "Wavevectors q are in the reciprocal axes of the conventional cell.", "The values leave out spin–orbit coupling.", "The remaining notes are on the crystal's structure and ground state.", "The gap of a halide in r²SCAN+rVV10 is typically 25 to 35% too narrow, by our tests."], "caution": "Some of these results are doubtful; see the notes after them.", "structure": {"cell": {"a": 6.627, "b": 11.17, "c": 6.262}, "sites": [["Ge", "2a", 0, 0, 0], ["Te", "4g", 0.3762, 0.3008, 0], ["F", "4g", 0.1664, 0.1262, 0], ["F", "4g", 0.3775, 0.6189, 0], ["F", "8h", 0.0125, 0.7024, 0.2893], ["F", "8h", 0.1533, 0.9289, 0.2018]], "relaxed_in": "r²SCAN+rVV10", "starting_structure": "a guess, made by putting other elements into another crystal's structure, and relaxing or resizing it with learned potentials"}, "values": {"conductivity_W_per_m_K": null}, "ground_state": {"method": "r²SCAN+rVV10", "program": "dft", "energy_above_hull_meV_per_atom": 0, "magnetic_order": "none"}, "notes_on_the_results": {"notes": ["The conductivity isn't settled, since at 600 K the calculated widths of its phonons are on average 16.9% of their frequencies, counting none as over 100%, and we trust this perturbation theory only up to 8%. Without four-phonon scattering, whose calculated rates are unsure once they are so high, the mean width would be 9.4%. The fitted force constants give no imaginary phonon.", "The solution itself came to 0.68 W/(m K), as a mean over directions. That and the figures below may be far off, and count as no values. In our tests, crystals that were too anharmonic mostly came out at 0.4 to 0.9 times their measured conductivities, but CuI at 4 times. The force constants were fitted to the forces in 48 randomly displaced supercells, with Born charges found by perturbation theory with r²SCAN.", "By direction, the solution came to 0.49 W/(m K) along a, 0.78 along b and 0.76 along c.", "The heat capacity is 2.53 MJ/(m³ K). In displacements as large as classical thermal motion's, the cubic forces are 23% of the harmonic ones. The strongest bonds set that figure, which says little of a loosely held atom. Over all the modes, most of which carry little heat, the phonons' widths are on average 16.9% of their frequencies, and would be 9.4% without four-phonon scattering. Four-phonon collisions make 34% of the scattering of those that carry the heat.", "Half of the heat is carried by phonons below 34 cm⁻¹, and nine tenths below 459, in a spectrum that reaches 703 and whose widest gap runs from 480 to 540. Half is carried by free paths of over 1.3 nm, in modes that hold 1.3% of the heat capacity. Half is carried by phonons that are faster than 1.4 km/s, and half by those that live longer than 0.88 ps. These medians follow whichever modes still carry the heat, so more scattering can raise them.", "By frequency, in steps of 100 cm⁻¹ from zero, the shares of the heat are 71, 8, 7, 1, 4, 3 and 6%. By branch, counted from the lowest at each wavevector, the first 6 carry 23, 17, 15, 4, 6 and 1%, and the other 84 together 35%.", "These are the 8 modes with the largest shares of the heat on this mesh of 147 wavevectors, each with its number of equivalent wavevectors, its frequency, speed and lifetime, and their joint share: branch 1 at q = (1/7, 1/3, 0), ×4, 14 cm⁻¹, 2.4 km/s, 3.0 ps, 4.8%; branch 3 at q = (1/7, 0, 0), ×2, 14 cm⁻¹, 2.0 km/s, 8.0 ps, 3.7%; branch 3 at q = (1/7, 0, 1/7), ×4, 30 cm⁻¹, 2.9 km/s, 1.4 ps, 2.6%; branch 3 at q = (0, 0, 1/7), ×2, 26 cm⁻¹, 3.2 km/s, 1.9 ps, 2.5%; branch 2 at q = (0, 1/3, 0), ×2, 18 cm⁻¹, 1.8 km/s, 4.0 ps, 2.4%; branch 2 at q = (1/7, 0, 0), ×2, 14 cm⁻¹, 1.8 km/s, 6.2 ps, 2.3%; branch 1 at q = (1/7, 1/3, 1/7), ×8, 15 cm⁻¹, 1.4 km/s, 2.6 ps, 2.2%; branch 1 at q = (0, 1/3, 0), ×2, 18 cm⁻¹, 1.7 km/s, 3.5 ps, 2.0%. The modes nearest Γ also stand for the longer waves that the mesh misses, so their shares, and those of the lowest frequencies, depend on the mesh. The four-phonon rates are sampled at random, so the lifetime and share of a mode that is scattered mostly that way can be far off.", "It would be 15% higher without four-phonon scattering, the same with one isotope of each element, and the same by relaxation times, which treat every collision as resisting the flow. Tunnelling between modes gives 77% of it, or 0.52 W/(m K), which is left out of the shares of the heat above. Our own correction for the longest sound waves, which phono3py's mesh samples poorly, gives 3% of the conductivity. In grains of 100 nm, whose walls scatter every phonon, it is 0.67 W/(m K), or 99% as much. That includes 0.52 W/(m K) of tunnelling, which was calculated again with the walls' scattering added to the modes' widths. Of the heat in those grains, tunnelling aside, half is carried below 35 cm⁻¹ and nine tenths below 462, and the lowest three branches carry 53%. With tunnelling, the conductivity within such a grain is 0.48 W/(m K) along a, 0.77 along b and 0.76 along c. Tunnelling isn't calculated again for the mean values without four-phonon scattering and with one isotope of each element, but is held at 0.52 W/(m K).", "By the fitted force constants, the lowest optical mode at Γ is 39 cm⁻¹, moving the atoms mostly along c, with 54% of its kinetic energy on F (18% on F4 and 16% on F3), 33% on Te and 12% on Ge; and the lowest mode of the waves that double the cell, at q = (1/2, 1/2, 0), is 17 cm⁻¹, with 45% of its kinetic energy on F (14% on F3 and 13% on F4), 42% on Te and 13% on Ge. Under 40 cm⁻¹ the fit can be off by tens of cm⁻¹, and can hide a weak instability. A mode can be low because its atoms are heavy, so these shares needn't show which atom is held most loosely.", "At 600 K its phonons are strongly damped. Heat then also shifts their frequencies, which is left out, and can change the value by a third or more.", "A separate calculation of its harmonic spectrum, by frozen waves, found no imaginary mode at its own wavevectors.", "The remaining notes are on the crystal's structure and ground state.", "The crystal's relaxation moved far from the starting structure."]}, "run_times": {"this_property": ["Drawing of randomly displaced supercells: 2 s on 4 vCPUs (AMD EPYC).", "r²SCAN+rVV10 single point, 52 runs: from 8 s (90 atoms, 2 k-points) to 53 s (150 atoms, 6 k-points) on 16 vCPUs (AMD EPYC), summing to 17 min.", "r²SCAN DFPT permittivity and Born charges with their ground state (30 atoms, 24 k-points, further k-points of its own for the field's response): 21 s on 16 vCPUs (AMD EPYC).", "phono3py and FourPhonon, phonon Boltzmann transport with three-phonon scattering and randomly sampled four-phonon processes, after a fit of force constants to given forces (30 atoms, 147 three-phonon q-points): 5.9 min on 16 vCPUs (AMD EPYC).", "Together these used 6.3 vCPU-hours."]}}